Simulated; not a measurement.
{"formula": "Mg3HgTe4", "space_group": "P-43m", "property": "infrared spectrum", "method": {"name": "r²SCAN+rVV10, from the harmonic vibrations at Γ and the Born charges, with the response to a field in r²SCAN", "program": "dft", "known_error": "In our tests of r²SCAN on 200 measured infrared and Raman lines of 41 crystals, half of the frequencies were within 1.6% and nine in ten within 7%, soft ones worst, but no intensity was compared with a measurement."}, "notes": ["By symmetry, the optical modes are A1 + E, seen in Raman spectra alone; 4T2, seen in both Raman and infrared spectra; and 2T1, seen in neither.", "The lines are at their harmonic, transverse frequencies. Stability away from Γ wasn't calculated. Intensities are areas, averaged over directions and for a mole of the formula as it's written. A relative one has the largest as 100, and is null where symmetry forbids the line. Only the main shares of the kinetic energy are given. A line with no motion named may still stretch bonds.", "The values leave out spin–orbit coupling.", "The remaining notes are on the crystal's structure and ground state.", "The gap in r²SCAN+rVV10 is typically 20 to 30% too narrow, by our tests.", "With spin–orbit coupling a gap in r²SCAN+rVV10 is usually too narrow, so it needn't be nearer the real one than the gap without."], "values": {"infrared_active_lines": 4, "strongest_line_cm-1": 247, "its_intensity_km_per_mol": 1404, "total_intensity_km_per_mol": 1871, "highest_polar_longitudinal_frequency_cm-1": 285, "lines": [{"frequency_cm-1": 31, "symmetry": "T2", "relative_intensity": 1, "raman_active": true, "kinetic_energy": "Te 48%, Hg 43%"}, {"frequency_cm-1": 55, "symmetry": "T1", "relative_intensity": null, "raman_active": false, "kinetic_energy": "Te 82%, Mg 18%"}, {"frequency_cm-1": 118, "symmetry": "T2", "relative_intensity": 15, "raman_active": true, "kinetic_energy": "Te 69%, Hg 31%", "motion": "stretches Hg–Te"}, {"frequency_cm-1": 124, "symmetry": "E", "relative_intensity": null, "raman_active": true, "kinetic_energy": "Te 100%"}, {"frequency_cm-1": 125, "symmetry": "A1", "relative_intensity": null, "raman_active": true, "kinetic_energy": "Te 100%", "motion": "stretches Hg–Te"}, {"frequency_cm-1": 234, "symmetry": "T1", "relative_intensity": null, "raman_active": false, "kinetic_energy": "Mg 82%, Te 18%", "motion": "stretches Mg–Te"}, {"frequency_cm-1": 247, "symmetry": "T2", "relative_intensity": 100, "raman_active": true, "kinetic_energy": "Mg 84%, Te 16%", "motion": "stretches Mg–Te"}, {"frequency_cm-1": 270, "symmetry": "T2", "relative_intensity": 17, "raman_active": true, "kinetic_energy": "Mg 97%", "motion": "stretches Mg–Te"}]}, "structure": {"cell": {"a": 6.46}, "sites": [["Mg", "3c", 0, 0.5, 0.5], ["Hg", "1a", 0, 0, 0], ["Te", "4e", 0.2538, 0.2538, 0.2538]], "relaxed_in": "r²SCAN+rVV10", "starting_structure": "a calculated one, made by putting other elements into a structure from the Materials Project or the Crystallography Open Database and relaxing it with the learned potential PET-OMat"}, "ground_state": {"method": "r²SCAN+rVV10", "program": "dft", "energy_above_hull_meV_per_atom": 10, "magnetic_order": "none"}, "notes_on_the_results": {"notes": ["The Born charges, as means over directions and each element's atoms, are 1.93 for Mg, 2.59 for Hg and −2.09 for Te. A flat surface's strongest phonon polariton, at which the permittivity is −1, lies at 282 cm⁻¹."]}, "run_times": {"this_property": ["r²SCAN+rVV10 finite-difference Γ-point phonons with their ground state (8 atoms, 54 k-points): 86 s on 16 vCPUs (Intel Xeon).", "r²SCAN DFPT permittivity and Born charges with their ground state (8 atoms, 54 k-points, 96-point k-mesh for the field's response in a reduced basis): 2.9 min on 4 vCPUs (Intel Xeon).", "Together these used 35 vCPU-minutes."]}}